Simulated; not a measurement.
{"formula": "Li2SmGdF8", "space_group": "I-4", "property": "refractive index and optical absorption", "method": {"name": "r²SCAN by independent particles, moved to HSE06's gap, without excitons, local fields, phonons or spin–orbit coupling", "program": "our DFT code", "known_error": "We have no test on magnets or with 4f electrons held in the core, and in our tests on 54 other crystals with direct gaps over 1.2 eV, it missed the refractive index measured below the gap by 3% on average."}, "notes": ["In a magnet one shift for all transitions is crude, and those within an ion's own shell, which colour many such crystals, are missing. The 4f electrons of Sm are held in the core, so every transition from or to them is missing, and the real crystal can absorb light below these onsets. r²SCAN misplaces the f levels of Gd, so the transitions from or to them are unreliable.", "Spin–orbit coupling, which is left out, may lower the onsets.", "The onsets rest on HSE06's gap, which is too narrow in such halides, and leave out excitons, which lower a real edge and so take back part of that error. In our tests on five, that gap lay from 1.5 eV under the measured edge of absorption to 0.3 above it.", "Coordinates of k are in the reciprocal axes of the conventional cell.", "The remaining notes are on the crystal's structure and ground state.", "Sm is calculated as trivalent, with its 4f electrons held in the core, so their moment and levels are left out. Its PAW file is pslibrary's, regenerated with an added f projector that was set by agreement with VASP.", "Sm's empty 4f level may really lie below the conduction band, and narrow the gap.", "The gap in r²SCAN is usually too narrow, unless a real 4f level lies inside it.", "r²SCAN can choose the wrong magnetic order, or give one to a crystal that really has none."], "caution": "The crystal's structure or ground state is in some doubt; see the notes after the results.", "structure": {"cell": {"a": 5.216, "c": 11.006}, "sites": [["Li", "2a", 0, 0, 0], ["Li", "2c", 0, 0.5, 0.25], ["Sm", "2b", 0, 0, 0.5], ["Gd", "2d", 0, 0.5, 0.75], ["F", "8g", 0.1578, 0.278, 0.9192], ["F", "8g", 0.1605, 0.7782, 0.3298]], "relaxed_in": "r²SCAN", "starting_structure": "a calculated one from the Alexandria database"}, "values": {"refractive_index_at_long_wavelengths": 1.47, "electronic_permittivity": 2.15, "refractive_index_at_589_nm": 1.47, "refractive_index_at_589_nm_by_polarisation": {"across c": 1.47, "along c": 1.48}, "birefringence_at_long_wavelengths": 0.014, "birefringence_at_589_nm": 0.015, "abbe_number": 120, "onset_of_direct_absorption_at_1_per_μm_eV": 10.05, "onset_above_band_gap_eV": 0.02, "onset_of_direct_absorption_at_10_per_μm_eV": 11.61, "direct_absorption_at_589_nm_per_μm": 0, "efficiency_of_an_ideal_solar_cell_0.5_μm_thick_by_direct_absorption_percent": 0.0}, "ground_state": {"method": "r²SCAN", "program": "our DFT code", "energy_above_hull_meV_per_atom": 9, "magnetic_order_without_the_4f_moments_of_Sm": "ferromagnetic", "kind_of_order_is_decided_in_this_method": false}, "notes_on_the_results": {"notes": ["Every transition is moved up by 3.10 eV, which makes the least direct gap 10.03 eV, as in HSE06. That is also its band gap.", "The transition across r²SCAN's least direct gap, at the zone-boundary point k = (0, 0, 1), is weak: its Kane energy 2|p|²/m is 0.01 eV, as a mean over polarisations. Several states lie at each end, and the Kane energy is summed over those at one end. The first transition at that point whose mean Kane energy is 1 eV or more lies 2.49 eV higher.", "The polarisations' onsets lie close together: their spread, from where one reaches 1 per μm to where all do, is 0.01 eV.", "Up to 17 eV, the mean ε₂, smoothed by 0.1 eV, has peaks of 0.25 at 10.4 eV, 0.70 at 11.8 eV and 3.9 at 15.1 eV.", "The remaining notes are on the crystal's structure and ground state.", "The magnetic order is undecided, since the lowest states are too close to rank with confidence."]}, "run_times": {"this_property": ["Our DFT code, HSE06 single point with band energies (12 atoms, 32 k-points, bands at 4 k-points, spin-polarised): 71 s on 16 vCPUs (Intel Xeon).", "Our DFT code, r²SCAN single point with independent-particle optics (12 atoms, 256 k-points, 105 bands, k·p interpolation between the k-points, spin-polarised): 2.8 min on 4 vCPUs (Intel Xeon).", "Our DFT code, r²SCAN single point with independent-particle optics (12 atoms, 256 k-points, 1 k-point for the optics, 43 empty bands, spin-polarised): 2.5 min on 4 vCPUs (Intel Xeon).", "Together these used 40 vCPU-minutes."]}}